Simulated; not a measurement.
{"formula": "AgF2", "space_group": "Pbcn", "property": "a calculation that gave no result", "of": {"calculation": "magnetocrystalline anisotropy", "settings": {"functional": "r2SCAN", "self-consistent": false}}, "method": {"name": "magnetocrystalline anisotropy, for the crystal as relaxed in r²SCAN+rVV10", "program": "dft"}, "notes": ["The remaining notes are on the crystal's structure and ground state.", "Without a U, the gap in r²SCAN+rVV10 of a compound with moments on an open d shell can be several times too narrow.", "r²SCAN+rVV10 can choose the wrong magnetic order, or give one to a crystal that really has none."], "caution": "The crystal's structure or ground state is in some doubt; see the notes after the results.", "structure": {"cell": {"a": 5.451, "b": 9.987, "c": 5.693}, "sites": [["Ag", "8d", 0.1975, 0.1299, 0.0451], ["F", "4c", 0, 0.2737, 0.25], ["F", "4c", 0, 0.7997, 0.25], ["F", "8d", 0.2145, 0.4533, 0.8704]], "relaxed_in": "r²SCAN+rVV10", "starting_structure": "a calculated one from the Materials Cloud three-dimensional crystals database, as copied in the data set Massive Atomic Diversity"}, "ground_state": {"method": "r²SCAN+rVV10", "program": "dft", "energy_above_hull_meV_per_atom": 47, "magnetic_order": "antiferromagnetic"}, "notes_on_the_results": {"notes": ["The anisotropy is not settled, since the spins' response to spin–orbit coupling could not be solved in second variation. Self-consistent runs, which don't need that response, weren't made.", "The remaining notes are on the crystal's structure and ground state.", "The crystal's relaxation moved far from the starting structure.", "The crystal lies 47 meV per atom above another structure of this formula, a measured one (COD 1509321) in space group Pbca."]}, "run_times": {"this_calculation": ["r²SCAN single point with force-theorem magnetic anisotropy, stopped by an error (24 atoms, 75 k-points, spin-polarised): 59 s on 16 vCPUs (AMD EPYC).", "r²SCAN single point (24 atoms, 75 k-points, spin-polarised): 28 s on 16 vCPUs (AMD EPYC).", "pymatgen, Ewald sums of magnetic dipoles: 1 s on 4 vCPUs (Intel Xeon).", "Together these used 23 vCPU-minutes."]}}